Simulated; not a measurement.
{"formula": "TiNiGa", "space_group": "P-62m", "property": "Bader charges", "method": {"name": "r²SCAN, with Bader's analysis of the density", "program": "our DFT code", "known_error": "In our tests on over 100 crystals, our DFT code's and VASP's mean charges of an element differed by 0.01 e in the median, and by about 0.3 e at most, in perchlorates, where our DFT code's match a calculation with all the electrons."}, "notes": ["Sites are numbered by element in the order of the structure's list, and are given only where an element's atoms differ by 0.05 e or more.", "A Bader charge is not an oxidation state: in a salt it's usually smaller, and in an alloy it also counts how the atoms share the space.", "Our own script averages the atoms' charges, and gives any maximum of the density on a bond between two like atoms of a non-metal or metalloid to those atoms.", "Electrons between the atoms, as in an electride, count as an atom's unless the density has a maximum there."], "caution": "The crystal's structure or ground state is in some doubt; see the notes after the results.", "values": {"mean_charges_e": {"Ti": 1.4, "Ni": -1.11, "Ga": -0.29}, "charges_of_unlike_sites_e": {"Ni1": -0.89, "Ni2": -1.21}, "mean_basin_volumes_Å3": {"Ti": 10.2, "Ni": 15.5, "Ga": 15.2}}, "structure": {"cell": {"a": 6.755, "c": 3.102}, "sites": [["Ti", "3f", 0.3927, 0, 0], ["Ni", "1a", 0, 0, 0], ["Ni", "2d", "1/3", "2/3", 0.5], ["Ga", "3g", 0.727, 0, 0.5]], "relaxed_in": "r²SCAN", "starting_structure": "a measured one from the Crystallography Open Database"}, "ground_state": {"method": "r²SCAN", "program": "our DFT code", "energy_above_hull_meV_per_atom": 0, "magnetic_order": "antiferromagnetic", "kind_of_order_is_decided_in_this_method": false}, "notes_on_the_results": {"notes": ["The remaining notes are on the crystal's structure and ground state.", "Learned potentials relaxed some other structures of this formula and put them higher, and DFT didn't calculate them, so one may still be lower.", "The magnetic order is undecided, since the lowest states are too close to rank with confidence. DFT often gives a metal weak moments that the real one lacks, so this one's may not be real.", "In its magnetic order, a distortion shifts atoms by up to 0.02 Å, which is averaged out in the structure that is given."]}, "run_times": {"this_property": ["Our DFT code, r²SCAN single point with Bader charges (18 atoms, 512 k-points, spin-polarised): 76 s on 16 vCPUs (AMD EPYC)."]}}